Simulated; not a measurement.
{"formula": "Ba4Zn3Ga", "space_group": "Pmm2", "property": "optical response and colour of a metal", "method": {"name": "r²SCAN", "program": "dft", "known_error": "In our tests on 21 metals, its reflectance near 633 nm missed the measured one by 4 percentage points in the median, but by 19 to 28 in copper, TiN and AuAl₂, and in an earlier test by 38 in VN."}, "notes": ["The spectrum is that of independent particles, without local fields or spin–orbit coupling. The free electrons' damping isn't calculated, but taken as 0.1 eV. The transitions between bands are smeared by 0.1 eV, and their lifetimes, which would smooth peaks and dips, are left out.", "A reflectance is a flat surface's at normal incidence, and the colour is that of its mirror reflection in daylight. They and ε are means over polarisations. The film is free-standing and has that mean ε, and the sunlight is AM1.5G. The sphere is far smaller than the wavelength, and a value for a range is a mean over photon energy.", "The lowest plasmon is taken as the first energy at which ε₁ rises through zero with an ε₂ under 2, or under 5 if that zero is sharp. The strongest peak of energy loss can lie far higher. Over 8 eV ε₁ often grazes zero, so the plasmon can be many eV wide, and another zero could have counted. Its energy hasn't been tested against measurement."], "values": {"unscreened_plasma_energy_of_free_electrons_eV": 2.41, "least_unscreened_plasma_energy_over_polarisations_eV": 1.21, "polarisation_of_plasmon_and_onset": "along a", "lowest_plasmon_eV": 8.39, "interband_onset_eV": null, "reflectance_percent": {"450 nm": 52, "550 nm": 52, "633 nm": 55, "650 nm": 55}, "permittivity_at_633_nm": {"ε1": -3.2, "ε2": 15}, "interband_ε2": {"0.5 eV": 39, "0.75 eV": 31, "1 eV": 20, "1.25 eV": 21, "1.5 eV": 22, "2 eV": 15, "3 eV": 6.3, "5 eV": 2.8}, "plasmonic_quality_−ε1/ε2_at_633_nm": 0.21, "colour_CIELAB": {"L*": 78, "a*": 1, "b*": 2, "C*": 2}, "sunlight_absorbed_by_an_opaque_piece_percent": 46, "daylight_through_a_10_nm_film_percent": 32, "width_of_hyperbolic_range_eV": 0.0, "absorption_of_a_small_sphere_in_water_um2_per_um3": {"400 to 700 nm": 25, "700 to 1350 nm": 5.9}, "mean_interband_ε2_from_800_to_2500_nm": 25}, "structure": {"cell": {"a": 4.619, "b": 5.387, "c": 11.116}, "sites": [["Ba", "1a", 0, 0, 0], ["Ba", "1b", 0, 0.5, 0.4972], ["Ba", "1c", 0.5, 0, 0.3014], ["Ba", "1d", 0.5, 0.5, 0.8001], ["Zn", "1a", 0, 0, 0.6888], ["Zn", "1b", 0, 0.5, 0.1896], ["Zn", "1c", 0.5, 0, 0.6094], ["Ga", "1d", 0.5, 0.5, 0.1086]], "relaxed_in": "r²SCAN", "starting_structure": "a calculated one from the Alexandria database"}, "ground_state": {"method": "r²SCAN", "program": "dft", "energy_above_hull_meV_per_atom": 3, "magnetic_order": "none"}, "notes_on_the_results": {"notes": ["The free electrons' plasma energy is 2.41 eV (3.4 along a, 2.1 along b and 1.2 along c). The plasmon is given for light polarised along a, where the crystal conducts best. With the transitions between bands, the lowest plasmon lies at 8.39 eV, where that polarisation's ε₁ rises through zero and ε₂, with the free electrons' part, is 0.63.", "Up to 8 eV, the mean ε₂ of the transitions between bands has a local peak of 8.8 at 3.6 eV. For light polarised along a, the ε₂ of the transitions between bands is already over 1 at 0.3 eV, the lowest energy that is looked at, so no onset is given. A clear window, in which it stays under 1 just above the plasmon, is looked for only where the plasmon lies under 5 eV.", "At 633 nm, by axis, ε is −9.0 + 13i along a, −0.20 + 13i along b and −0.29 + 19i along c. Depending on the polarisation, it reflects 64% along a, 47% along b and 53% along c, a contrast of 17 points.", "The absorption of a small sphere of it in water has no strong, clear peak between 0.5 and 5 eV, but rises to 155 μm² per μm³ by 5 eV. The sphere's plasmon needs ε₁ near −3.5 and a small ε₂.", "From 0.3 eV, the lowest energy that is looked at, to 1.91 eV, ε₁ is negative for one polarisation and positive for another, and that is the widest of several such stretches. But to count as hyperbolic it has to be larger in size than ε₂ in both, and no such range is 0.05 eV wide. Within that stretch it comes nearest at 0.92 eV, where ε is −24 + 33i along a, 5.6 + 15i along b and 13 + 18i along c."]}, "run_times": {"this_property": ["r²SCAN single point with independent-particle optics (8 atoms, 210 k-points, 94 empty bands): 36 min on 4 vCPUs (AMD EPYC)."]}}